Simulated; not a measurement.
{"formula": "YAu2", "space_group": "I4/mmm", "property": "phonon-limited electrical resistivity", "method": {"name": "Harmonic phonons and their coupling to the electrons by linear response in PBEsol, with spin–orbit coupling, and then the Boltzmann equation, whose result our own script scales to the converged plasma energy", "program": "dft", "known_error": "In our tests on 16 heavy metals it gave 0.6 to 1.3 times the measured resistivities, and typically 0.85 times."}, "notes": ["The mesh of phonons stands for a supercell 11 Å wide. The electrons' smearing of 0.4 eV, with which the phonons were calculated, can hide a weak charge-density wave. For the sums over the Fermi surface, the phonons and their coupling were interpolated onto a much denser mesh.", "The resistivity that is given without an axis is the inverse of the conductivity's mean over directions, the mean free path is a mean too, and the plasma energy a root mean square.", "In our tests on 19 superconductors, which were without spin–orbit coupling, λ in PBEsol missed the value inferred from experiment by a factor of 1.4 on average.", "It's in PBEsol since the DFT code's linear response in r²SCAN doesn't take spin–orbit coupling."], "caution": "Some of these results are doubtful; see the notes after them.", "values": {"resistivity_300K_microohm_cm": 12, "resistivity_by_axis_300K_microohm_cm": {"a": 12, "c": 11}, "resistivity_rise_300K_percent_per_K": 0.35, "resistivity_77K_microohm_cm": 2.5, "resistivity_of_8nm_wire_along_best_of_three_axes_300K_microohm_cm": 27, "current_weighted_mean_free_path_300K_nm": 14, "drude_lifetime_300K_fs": 18, "electronic_thermal_conductivity_by_wiedemann_franz_300K_W_per_m_K": 62, "plasma_energy_eV": 4.7, "plasma_energy_by_axis_eV": {"a": 4.8, "c": 4.7}, "root_mean_square_fermi_speed_1e6_m_per_s": 0.69, "states_of_both_spins_at_fermi_level_per_eV_per_atom": 0.36, "electron_phonon_coupling_lambda": 0.22, "transport_electron_phonon_coupling": 0.23, "phonon_energy_below_which_half_of_the_transport_coupling_lies_meV": 8.7, "phonon_energy_below_which_half_of_the_resistivity_at_77K_lies_meV": 8.4}, "structure": {"cell": {"a": 3.727, "c": 9.014}, "sites": [["Y", "2a", 0, 0, 0], ["Au", "4e", 0, 0, 0.3347]], "relaxed_in": "r²SCAN", "starting_structure": "a calculated one from the Materials Project"}, "ground_state": {"method": "r²SCAN", "program": "dft", "energy_above_hull_meV_per_atom": 0, "magnetic_order": "none"}, "notes_on_the_results": {"notes": ["The values aren't for the structure given, but for the one to which it relaxes again in PBEsol without spin–orbit coupling, where its volume is 3.2% smaller.", "In μΩ cm, the resistivity is 1207 times the transport coupling, λ_tr, over the square of the plasma energy in eV, times 0.98 for how fully 300 K excites the phonons, and times 0.98 for the rest: the current favours the states that scatter least, and the bands change within kT of the Fermi level. The rise with temperature and the value at 77 K are by Ziman's formula, which at 77 K lay 10 to 80% above the full Boltzmann equation in our tests.", "The wire is a square one along c, the best of three directions at right angles, whose walls scatter every electron diffusely. Wires in other directions may differ: in our two tests on cubic metals, they gave up to 7% more in NiAl, and about twice as much in ReO₃.", "The mean free path isn't scaled to the converged plasma energy, and its convergence with the mesh for the Fermi surface wasn't checked. With an eighth of the points on the mesh for the Fermi surface, the resistivity comes out within 1%, and the wire's differs by 7%. The full mesh's density of states is within 3% of the converged one. The phonons' own mesh wasn't refined. The phonons were calculated directly at none of the wavevectors that would double the primitive cell, so an instability there could be missed."]}, "run_times": {"this_property": ["PBEsol single point (3 atoms, 147 k-points): 5 s on 4 vCPUs (Intel Xeon).", "PBEsol relaxation, 2 runs (3 atoms): 8 s (576 k-points, 5 steps) and 18 s (3,888 k-points, 4 steps) on 4 vCPUs (AMD EPYC).", "PBEsol+SOC DFPT electron–phonon coupling with its ground state, Boltzmann resistivity and Eliashberg equations (3 atoms, 9×9×9 k-mesh, 3×3×3 q-mesh, 22×22×22 fine k- and q-mesh): 24 min on 60 vCPUs (Intel Xeon).", "Together these used 24 vCPU-hours."]}}